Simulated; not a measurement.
{"formula": "Ca6Bi3P", "space_group": "C2/m", "property": "orbital make-up of the electronic states", "method": {"name": "r²SCAN+rVV10, with Löwdin's projections of the states", "program": "our DFT code", "known_error": "In our tests on 61 crystals, our DFT code and VASP agreed within 0.05 eV on a centre and 1 point on a share nine times in ten, but another choice of orbitals often changes a share by 10 to 60% of itself, and typically moves a centre by 0.1 eV, or by 0.3 for an early metal's d and 0.7 for a metal's p."}, "notes": ["Our DFT code projects the states on free atoms' orbitals, made orthogonal by Löwdin's method, and our own script averages over energy, so counts and shares are approximate.", "A shell's centre is the mean energy of the middle 80% of its filled states, over all its element's atoms, and its marks are the means around their 10% and 90% points. Its count includes its share of the bonds, so a formally empty shell has one too.", "Energies are from the valence-band top, and states are counted down to −17 eV. A shell may have gaps between its marks, so its centre is a mean and needn't be a level. Weight in a distant band can pull a mark far out, and the centre too.", "The shares of the highest filled and the lowest empty state are means over any states that are degenerate with them. Those within 0.3 eV can differ, since a flatter band nearby can outweigh that state.", "The empty d shell of Ca is projected on for the shares, and not for the counts.", "The d shell of Ca is wide enough to take in part of the neighbours' states, so its weight in the filled states can be too high.", "These states are calculated without spin–orbit coupling, which would split Bi 6p.", "The remaining notes are on the crystal's structure and ground state.", "Without spin–orbit coupling, the gap in r²SCAN+rVV10 of a compound of Pb, Bi or Po can be far wider than the real one, as it is in PbTe and Bi₂Te₃.", "With spin–orbit coupling a gap in r²SCAN+rVV10 is usually too narrow, so it needn't be nearer the real one than the gap without."], "caution": "Some of these results are doubtful; see the notes after them.", "structure": {"cell": {"a": 13.547, "b": 7.699, "c": 7.938, "beta": 123.04}, "sites": [["Ca", "4i", 0.2648, 0, 0.1439], ["Ca", "8j", 0.0772, 0.2543, 0.3416], ["Bi", "2a", 0, 0, 0], ["Bi", "4i", 0.2449, 0, 0.7258], ["P", "2d", 0, 0.5, 0.5]], "relaxed_in": "r²SCAN+rVV10", "starting_structure": "a calculated one from the Alexandria database"}, "values": {"filled_shells": {"Bi 6s": {"electrons_per_atom": 1.8, "centre_eV": -9.54, "lower_mark_eV": -9.8, "upper_mark_eV": -9.2}, "Bi 6p": {"electrons_per_atom": 4.9, "centre_eV": -0.9, "lower_mark_eV": -2.1, "upper_mark_eV": -0.1}, "P 3p": {"electrons_per_atom": 5.0, "centre_eV": -1.76, "lower_mark_eV": -2.4, "upper_mark_eV": -0.7}}, "shares_within_0.3_eV_of_the_valence_band_top_percent": {"Bi 6p": 71, "Ca 3d": 22, "P 3p": 4, "the rest": 3}, "shares_within_0.3_eV_of_the_conduction_band_bottom_percent": {"Ca 3d": 41, "Bi 6s": 10, "Bi 6p": 4, "P 3p": 1, "the rest": 45}, "shares_of_the_highest_filled_state_percent": {"Bi 6p": 60, "Ca 3d": 26, "P 3p": 13, "the rest": 2}, "shares_of_the_lowest_empty_state_percent": {"Ca 3d": 22, "Bi 6s": 19, "the rest": 59}}, "ground_state": {"method": "r²SCAN+rVV10", "program": "our DFT code", "energy_above_hull_meV_per_atom": 111, "magnetic_order": "none"}, "notes_on_the_results": {"notes": ["The rest of the states lies in shells that aren't named, such as most elements' outer s, or in no orbital, as between the atoms. At the conduction-band bottom it is so large that the named shells are a poor description. Most metals' empty p shells aren't projected on, so their neighbours' counts and shares take in part of that weight."]}, "run_times": {"this_property": ["Our DFT code, r²SCAN+rVV10 single point with density of states, 2 runs (10 atoms, 100 k-points, 900-point k-mesh for the density of states): 42 to 43 s each on 16 vCPUs (AMD EPYC).", "Of these, the runs added for the analysis of the shells (methods run: r²SCAN+rVV10) used 11 vCPU-minutes.", "Of these, the runs added for the analysis of the band edges (methods run: r²SCAN+rVV10) used 11 vCPU-minutes.", "A calculation may also rest on runs that weren't added for it."]}}